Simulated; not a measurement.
{"formula": "Pr3IrO7", "space_group": "Cmcm", "property": "magnetic ordering temperature, exchange couplings and magnons", "method": {"name": "r²SCAN fit to collinear orders' energies, with a classical Monte Carlo", "program": "Our DFT code and UppASD 6.0.2", "known_error": "On insulators in our tests, it came within a quarter of the measured ordering temperature for 8 of 17, and was mostly too high."}, "notes": ["These values belong to the calculated collinear order, which may well not be the real one, and another order would have others.", "The couplings are from the energies of collinear orders, with the relaxed crystal held. 14 runs were made, in cells of up to 44 atoms. The k-meshes have 30 to 60 points.", "The Curie–Weiss temperature is much rougher than an ordering temperature, and can have the wrong sign where couplings compete.", "A coupling's neighbours are the number of such pairs that an atom of its first site has, on average.", "With the same couplings, quantum spins S would have mean-field and Curie–Weiss temperatures (S + 1)/S times as large as these classical ones.", "The values leave out spin–orbit coupling.", "The remaining notes are on the crystal's structure and ground state.", "A real form can lie above another if it is made at high pressure or temperature. DFT can also misrank two forms, as r²SCAN puts rutile above anatase, and hcp Co above bcc.", "Pr is calculated as trivalent, with its 4f electrons held in the core, so their moment and levels are left out. Its PAW file is pslibrary's, regenerated with an added f projector that was set by agreement with VASP.", "Pr's filled 4f level can really lie above the anions' bands, and narrow the gap greatly.", "The ground state's values with spin–orbit coupling are our DFT code's without it, plus the changes that VASP finds in r²SCAN, since our DFT code can't add it with our PAW files that hold 4f electrons in the core.", "The magnetic orders were compared without spin–orbit coupling, which is strong on Ir, and can change which is lowest.", "r²SCAN can choose the wrong magnetic order, or give one to a crystal that really has none."], "caution": "Some of these results are doubtful; see the notes after them.", "values": {"neel_temperature_without_4f_moments_K": 16, "mean_field_temperature_without_4f_moments_K": 59, "curie_weiss_temperature_without_4f_moments_K": -76, "model_keeps_the_order": null, "magnon_bandwidth_meV": null, "mean_spins_with_what_they_induce_μB": {"Ir": 2.0}, "chief_couplings": [{"pair": "Ir–Ir", "distance_Å": 3.78, "neighbours": 2, "spins": "opposed", "J_meV": -8.3}, {"pair": "Ir–Ir", "distance_Å": 7.45, "neighbours": 2, "spins": "opposed", "J_meV": -0.8}, {"pair": "Ir–Ir", "distance_Å": 7.57, "neighbours": 2, "spins": "parallel", "J_meV": -1.5}, {"pair": "Ir–Ir", "distance_Å": 7.69, "neighbours": 8, "spins": "half opposed", "J_meV": 0.17}]}, "structure": {"cell": {"a": 11.129, "b": 7.445, "c": 7.567}, "sites": [["Pr", "4a", 0, 0, 0], ["Pr", "8g", 0.2204, 0.3112, 0.25], ["Ir", "4b", 0, 0.5, 0], ["O", "4c", 0, 0.4098, 0.25], ["O", "8g", 0.131, 0.0278, 0.25], ["O", "16h", 0.1254, 0.3184, 0.541]], "relaxed_in": "r²SCAN", "starting_structure": "a calculated one from the Materials Project"}, "ground_state": {"method": "r²SCAN", "program": "our DFT code", "energy_above_hull_meV_per_atom": 6, "magnetic_order_without_4f_moments": "antiferromagnetic"}, "notes_on_the_results": {"notes": ["They are fitted to E = −Σ J e·e over pairs of unit vectors, so a positive J favours parallel spins. There are 5 couplings, out to 7.7 Å, which take in those of longer bonds. Of the couplings, 1 is too small to tell from none, and taken as none. The fit misses the energies by 0.42 meV per spin, where those energies span 19 meV per spin. So large a misfit could hide weak couplings that matter, so the results are rough. The 4f spins of Pr are left out, since those electrons are held in the core. So these results are for the other spins alone. In the real crystal the 4f spins couple to those, which can change the order, its temperature and its magnons, most where the other spins' own couplings are weak.", "All of one atom's couplings add up to: Ir +15.1 meV. In such a sum each counts as positive where it favours this order. In the model, parallel spins lie 17 meV per spin above this order, with the structure held.", "Cooled in UppASD, the model ends in a spiral or canted state, 0.07 meV per spin below this order. That gain is 1.0% of the cooled state's energy. In that state the Ir–Ir pairs at 7.69 Å that are opposed in this order have a mean cosine of +0.22, and the Ir–Ir pairs at 7.69 Å that are parallel in this order have a mean cosine of +0.22. The gain is under twice what the fit misses its own energies by, so it doesn't show which state is really lower.", "In a classical Monte Carlo (UppASD) the cooled state orders at 16 K, against 59 K in mean field. That state isn't the collinear order that was calculated, but is nearly level with it and has no net moment either, so its temperatures are taken for the crystal's.", "The remaining notes are on the crystal's structure and ground state.", "The crystal lies 6 meV per atom above another structure of this formula, one built by analogy with a form of Pr₃MoO₇, in space group P2_12_12_1.", "The ground state's band edges weren't searched for again with spin–orbit coupling, so its gap with that may be too wide.", "Without a U, the gap in r²SCAN of a compound with moments on an open d shell can be several times too narrow.", "By the formula's charges, its Ir has four 5d electrons, and in an octahedron spin–orbit coupling usually leaves such an ion with no moment (J = 0). So the real crystal may well have no moments on Ir, and no order of them. In our tests K₂OsBr₆ and Ba₂YIrO₆ kept their moments even with the coupling, though both are really non-magnetic (Warzanowski et al., doi:10.1103/PhysRevB.108.125120, 2023; and Hammerath et al., arXiv:1707.06027, 2017)."]}, "run_times": {"this_property": ["Our DFT code, r²SCAN single point, 13 runs (spin-polarised): from 11 s (22 atoms, 60 k-points) to 71 s (44 atoms, 36 k-points) on 16 vCPUs (AMD EPYC), summing to 7.0 min.", "Our DFT code, r²SCAN single point (22 atoms, 60 k-points, spin-polarised): 39 s on 4 vCPUs (AMD EPYC).", "UppASD, classical Heisenberg Monte Carlo temperature scan with the model's ground state (4 spins and 28 couplings per cell, supercells of some thousands of spins): 29 s on 16 vCPUs (Intel Xeon).", "Together these used 2.0 vCPU-hours."]}}